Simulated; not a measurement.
{"formula": "BiFeO3", "space_group": "R3c", "property": "altermagnetism and spin splitting", "method": {"name": "r²SCAN+U (U = 2.5 eV on Fe)", "program": "dft", "known_error": "Its classing of a given order agreed with a second analysis for all 137 antiferromagnets in our tests, and r²SCAN overstated the largest splitting by 40% in the one metal that we set against photoemission (Yang et al., arXiv:2405.12575)."}, "notes": ["In the calculated order, spins are opposed in all of the Fe–Fe pairs at 3.97 Å and in none at 5.59 Å. The real crystal's pattern can be another.", "A mean splitting is over a k-mesh with points where symmetry allows no splitting, which in our tests made it typically 5% too low, and can hide most of a small one.", "The search can miss an order that alternates from cell to cell, which would be no altermagnet. In our tests on 166 altermagnets that such a search had put below all other sorts of order, a missed one cut that lead by over 25% in a quarter of them, and lay below the altermagnet in two.", "The remaining notes are on the crystal's structure and ground state.", "In our tests on oxides, the gap in r²SCAN with a U missed measured ones by 0.5 eV on average, and was about as often too wide as too narrow.", "r²SCAN+U can choose the wrong magnetic order, or give one to a crystal that really has none."], "structure": {"cell": {"a": 5.586, "c": 13.906}, "sites": [["Bi", "6a", 0, 0, 0], ["Fe", "6a", 0, 0, 0.2207], ["O", "18b", 0.1094, 0.352, 0.2854]], "relaxed_in": "r²SCAN+U (U = 2.5 eV on Fe)", "starting_structure": "a measured one from the Crystallography Open Database"}, "values": {"is_altermagnet": true, "largest_spin_moment_within_a_sphere_μB": 3.89, "wave_type": "g", "mean_splitting_in_the_top_1_eV_of_filled_states_eV": 0.052, "mean_splitting_in_the_bottom_1_eV_of_empty_states_eV": 0.01, "largest_splitting_in_those_filled_states_eV": 0.294, "is_clearly_below_other_sorts_of_order": true, "best_other_order_less_best_altermagnet_meV_per_magnetic_atom": 59}, "measured": ["Measured: ordered moment 3.75 μB (R3c, for Fe).", "Measured: ordered moment 3.8 μB (for Fe, approximate)."], "ground_state": {"method": "r²SCAN+U", "program": "dft", "energy_above_hull_meV_per_atom": 4, "magnetic_order": "antiferromagnetic"}, "notes_on_the_results": {"notes": ["It is an altermagnet, of g-wave type. No translation or inversion takes one spin's atoms to the other's, but a glide reflection does. So the two spins' bands are split, with a sign that changes across four surfaces through Γ. Of the orders that were searched, the best that isn't an altermagnet lies 59 meV per Fe higher. That compares the best order of each sort on the structure and k-points of the search's rougher runs, and so leaves out what each gains by relaxing.", "The splittings leave out spin–orbit coupling, and are between each band and the same band of the other spin at its k-point. The largest splitting found in the top 1 eV of the filled states is 0.29 eV, between −1.29 and −1.00 eV from the valence top, at a point near k = (0.14, 0.17, 0.75). Bands are paired in order of energy, which understates a splitting where they cross. Here k is in the reciprocal axes of the conventional cell."]}}